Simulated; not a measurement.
{"formula": "Y2Sc4Ge3O2", "space_group": "I4/mmm", "property": "magnetic ground state among collinear orders", "method": {"name": "r²SCAN", "program": "our DFT code", "known_error": "On metals with no moment on V to Ni or in an f shell in our tests, it told rightly whether a magnet has a net moment or is an antiferromagnet in 4 of 7, gave moments to 7 of 18 that have no magnetic order, and made weak magnets' moments several times too large. Its competing phases and elements may have used any of our builds. Put on one zero, their energies agreed within 0.13 meV per atom in nine of ten, but about one magnetic run in fifty ended in another state."}, "notes": ["The moments are spins alone, and a site's is that within a sphere whose radius is about 0.4 of its atom's shortest bond.", "The polarisation is averaged over about 0.1 eV."], "caution": "Some of these results are doubtful; see the notes after them.", "structure": {"cell": {"a": 4.258, "c": 22.874}, "sites": [["Y", "4e", 0, 0, 0.3046], ["Sc", "8g", 0, 0.5, 0.0788], ["Ge", "2a", 0, 0, 0], ["Ge", "4e", 0, 0, 0.1713], ["O", "4e", 0, 0, 0.4096]], "relaxed_in": "r²SCAN", "starting_structure": "a calculated one from the Alexandria database"}, "values": {"magnetic_order": "ferromagnetic", "kind_of_order_is_decided_in_this_method": false, "net_moment_μB_per_formula_unit": 0.84, "magnetisation_T": 0.047, "site_moments_μB": {"Y": 0.06, "Sc": 0.05}, "spin_polarisation_at_fermi_level_percent": 13, "list_of_orders": [{"order": "parallel spins", "energy_meV_per_magnetic_atom": 0}, {"order": "no moments", "energy_meV_per_magnetic_atom": 3.2}]}, "ground_state": {"method": "r²SCAN", "program": "our DFT code", "energy_above_hull_meV_per_atom": 9}, "repeats": [{"of": "relaxation and ground state", "report": ["VASP relaxed Y₂Sc₄Ge₃O₂ again in r²SCAN, from our DFT code's structure but with its own starting spins, with VASP's own PAW files and energies of the elements. Our DFT code's values are in brackets.", "It has space group I4/mmm, with a = 4.255 Å (4.258 Å), c = 22.887 Å (22.874 Å), and no atom shifted by more than 0.002 Å within the cell.", "Formation energy: −1.837 eV per atom (−1.832).", "Volume: 18.84 Å³ per atom (18.85).", "Gap: 0.00 eV (0.00).", "Net moment: 0.96 μB per formula unit (0.84).", "Largest site moment: 0.07 μB (0.06).", "Magnetism: undecided, since no order with opposed spins was tried. The results here are for parallel spins, which make it ferromagnetic, with a net moment of 0.96 μB per formula unit (μ₀M = 0.054 T). The pairs that O bridges at over 140° are Sc–O–Sc at 4.26 Å (166°). The moments within atomic spheres, whose radii are about 0.4 of each atom's shortest bond and so grow with it, are Y 0.07, Sc 0.05 μB. DFT often gives a metal weak moments that the real one lacks, so these may not be real.", "This is the lowest state found from two collinear starts. On the structure relaxed from parallel spins, rougher runs with fewer k-points give the states these energies in meV per Y or Sc atom: parallel, 0; no moments, +0.9. With each relaxed and with the full k-points, the best other state lies 1.2 meV per Y or Sc atom higher."], "run_times": {"this_calculation": ["VASP, r²SCAN single point, 4 runs (11 atoms): from 2.0 min (25 k-points, spin-polarised, light settings) to 8.2 min (256 k-points) on 4 vCPUs, summing to 18 min.", "VASP, r²SCAN single point (11 atoms, 256 k-points, spin-polarised): 11 min on 16 vCPUs (Intel Xeon).", "The learned potential PET-OMat, finite-difference Hessian to precondition DFT's relaxation, 2 runs (11 atoms): 10 s each on 4 vCPUs (AMD EPYC).", "VASP, r²SCAN relaxation, 2 runs (11 atoms, 100 k-points, 2 steps): 3.1 min and 11 min (spin-polarised) on 16 vCPUs.", "VASP, r²SCAN single point with band energies (11 atoms, 256 k-points, bands at 91 k-points, spin-polarised): 21 min on 16 vCPUs (AMD EPYC).", "Together these used 14 vCPU-hours."]}}], "notes_on_the_results": {"notes": ["By their coarse meshes of k-points, the list's energies can be several meV off.", "The magnetic order is undecided, since no order with opposed spins was tried. The values are for parallel spins. The pairs that O bridges at over 140° are Sc–O–Sc at 4.26 Å (166°). DFT often gives a metal weak moments that the real one lacks, so this one's may not be real.", "This is the lowest state found from two collinear starts. The list's distances and energies, per Y or Sc atom, are from rougher runs with fewer k-points, on the structure relaxed from parallel spins. With the two compared states relaxed and with the full k-points, the best other state lies 1.0 meV per Y or Sc atom higher."]}}